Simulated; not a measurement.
{"step": "Hf(NH)F3* + H* → Hf(NH)F2* + HF*", "face": "HfN(100)", "about": "Part of a network of reactions for the thermal atomic layer deposition of HfN on itself. The slab was cut from the crystal at rev-vdW-DF2's lattice (a = 4.529 Å), and is 6.9 Å thick, with its lowest 50% of atoms held and Hf and N outermost. In rev-vdW-DF2 it had the lowest surface energy of 6 endings with the film's own formula, of 6 low-index faces that aren't polar, each in its smallest cell. In rev-vdW-DF2's tests of this slab with Cl, CO and an adatom, a finer k-mesh than the energies' moved an energy of adsorption by up to 0.02 eV (1.1%), a wider cell (where the site was the same) by 0.01 eV (0.6%), and more held layers by 0.07 eV (3.0%), where the percentages are of those energies' mean size. Its low work function can bring the program's warning of density in the vacuum, but 7.5 Å more vacuum moved the energies of NH₃, NH₂ and Br by at most 0.001 eV (0.1% of their binding). Vibrations are taken on a rigid slab, so by the reduced mass the stretch of a bond to one of its N, other than H's, can be a quarter or more too low.", "method": "Plane-wave PAW DFT in our DFT code. rev-vdW-DF2 made the structures and vibrations, from starts that learned potentials proposed, and r²SCAN+rVV10, optB88-vdW and RPBE are single points on those structures. optB88-vdW is close kin to rev-vdW-DF2, so their agreement shows little, and RPBE has no dispersion, so it binds large fragments too weakly. A star marks what is adsorbed. Each fragment is alone in its cell on a clean face, where a film that grows is crowded and rough. Energies are electronic, with no zero-point energy unless they say so. The slab is Hf40N40, with its lowest 40 atoms held, in a cell of 1.03 nm² by 25 Å, with a dipole correction. Its k-mesh is 2×2 shifted for structures and 3×3 for energies, which are extrapolated from a Gaussian smearing of 0.2 eV. Each energy had a search for lower electronic states. rev-vdW-DF2's also tested for a magnet, and the other methods have spin only where it found one. Wavenumbers are with the slab held still, so by the reduced mass the stretch of a bond to one of its atoms is too low, by up to about half where that atom is much the lighter. Reactants and products are each at their lowest found, and apart, from runs that aren't among those timed here. Atoms count as bonded within 1.22 times the sum of their covalent radii plus 0.1 Å, and hollows of different stacking aren't told apart.", "search": "The learned potential PET-MAD began 18 scans and 40 guesses with the bonds half made, and refined the lowest, which it also tried at 24 other places. Another learned potential climbed from 32 copies of the lowest tops. DFT tried 2 of the lowest paths, and a lower one may exist. Moves between sites and conformers are taken to be faster than the step. One calculator jumped between all these structures, which is the likely cause of any warning on its trajectory's energy.", "known_errors": ["Against 15 barriers of small molecules on Ru, Rh, Ir and NiAl, derived from measurements (three are those of functionals that match molecular beams, one of them RPBE), the mean absolute error was 0.41 eV (46% of the mean size) in rev-vdW-DF2, 0.50 (55%) in r²SCAN+rVV10, 0.35 (39%) in optB88-vdW and 0.16 (18%) in RPBE. On average rev-vdW-DF2 put the 7 from the gas 0.56 eV (77%) too low, the 5 splittings on the surface 0.29 eV (31%) too low and the 3 recombinations 0.28 eV (22%) too high. In rev-vdW-DF2, 29 differences between them of over 0.2 eV (0.87 on average) were 58% off, and 86% had the right sign. So rev-vdW-DF2 missed our pass mark (0.2 eV and 25%, with differences under 50% off and 85% right in sign). RPBE met it. Trends between faces are barely tested. No measured case had a halogen, a precursor or a large ligand, or was on Mo or a silicide.", "In all 26 whole reactions that were checked against tabulated enthalpies (of metal halides, carbonyls and RuO₄), all four methods put the way from the gaseous precursor to the film too far uphill, by a mean 1.6 to 1.9 eV a molecule (47% to 57% of the mean size). Their spread doesn't show this error, and how it's shared among the steps is unknown.", "A random 162 steps were searched again on PET-MAD alone, about three times as hard and from another seed. In rev-vdW-DF2 its top was over 0.1 eV lower (about 14% of a typical barrier) in 24, and that much higher in 11. Only 10 of the lower ones were converged saddles that lead to the products, and those were at most 0.5 eV lower.", "As a test of the program alone, VASP made r²SCAN+rVV10 single points on the same structures for 1099 steps of smaller fragments without spin. Its barriers differed from our DFT code's by a mean 0.004 eV (0.6% of their mean size), and by at most 0.03."], "outcome": "On the lowest proposed path DFT found no saddle, and its products relaxed straight back to the reactants. The path may rise further, so the barrier is a lower bound for it. The top is no stationary point: DFT relaxed it with its reacting coordinates held where PET-MAD's path was highest, and with springs on any other bond within the adsorbate that was about to part.", "top_above_the_reactants_eV": {"rev-vdW-DF2": 3.06, "r²SCAN+rVV10": 3.45, "optB88-vdW": 3.21, "RPBE": 2.82, "range": "0.63 eV, 20% of their mean size (0.39 eV without RPBE)"}, "rates": {"about": "By transition-state theory, at kT/h over the highest in free energy of the top and the two sides, with no tunnelling, diffusion or count of equivalent paths. Where two fragments meet, a constant is per site, and is to be multiplied by both coverages. The adsorbate's atoms vibrate harmonically on a rigid slab, with imaginary modes and those under 50 cm⁻¹ raised to that, which understates the entropy of what is loosely bound.", "°C": [200, 300, 400], "forward": {"rev-vdW-DF2_zero_point_change_to_the_top_eV": 0.06, "rev-vdW-DF2_prefactor_over_the_top_at_300_°C_per_s": "3.5e+13", "log10_rate_constant_per_s": {"rev-vdW-DF2": [-19.7, -13.9, -9.8], "r²SCAN+rVV10": [-23.8, -17.3, -12.7], "optB88-vdW": [-21.3, -15.2, -10.9], "RPBE": [-17.1, -11.7, -8.0], "range": [6.7, 5.6, 4.7], "range_without_RPBE": [4.1, 3.4, 2.9]}}}, "in_rev-vdW-DF2": {"apart": {"Hf(NH)F3*": "Hf to 4 Hf and 1 N; F to 1 Hf (×3); N to 1 Hf", "H*": "H to 1 Hf", "Hf(NH)F2*": "Hf to 4 Hf and 1 N; F to 1 Hf; N to 1 Hf"}, "along_the_path": {"before": {"eV_against_the_top_on_the_structures_mesh": -1.42, "parting_Hf1–F3_Å": 2.13, "forming_F3–H7_Å": 2.64, "bonded": "Hf to 4 Hf and 1 N; F to 1 Hf (×2); N to 1 Hf; H to 1 N"}, "top": {"eV_against_the_top_on_the_structures_mesh": 0.0, "parting_Hf1–F3_Å": 3.55, "forming_F3–H7_Å": 1.02, "bonded": "Hf to 4 Hf and 1 N; F to 1 Hf (×2); N to 1 Hf; H to 1 Hf"}}, "at_the_top": {"bonds_to_the_slab_Å": {"Hf1–N(s)": [2.42], "Hf1–Hf(s)": [3.03, 3.25, 3.39, 3.76], "F2–Hf(s)": [2.17], "F3–Hf(s)": [2.36], "N5–Hf(s)": [2.07], "H7–Hf(s)": [2.29]}, "own_bonds_Å": {"Hf1–F2": 2.11, "Hf1–F4": 1.91, "Hf1–N5": 2.02, "N5–H6": 1.02, "F3–H7": 1.02}, "bader_charge_e": -0.92, "bader_charges_e": {"Hf1": 1.84, "F2": -0.79, "F3": -0.77, "F4": -0.72, "N5": -1.48, "H6": 0.36, "H7": 0.63}, "work_function_eV": {"clean": 2.87, "with_it": 4.02}, "d_band_centre_of_the_bonded_atoms_when_clean_eV": 1.44, "largest_move_of_a_slab_atom_Å": 0.3, "wavenumbers_cm-1": "56 73 87 102 110 119 136 142 172 184 327 382 413 522 589 604 637 811 894 2259 3428", "structure_Å": "Hf1 0.00 0.00 2.39; F2 -0.25 -2.07 2.10; F3 3.15 -1.61 2.11; F4 -0.90 0.29 4.06; N5 1.40 1.44 2.19; H6 1.80 1.98 2.96; H7 3.91 -1.98 1.52; Hf(s) -1.63 0.82 -0.03; Hf(s) -0.56 -2.29 -0.04; Hf(s) 2.50 -1.25 -0.13; Hf(s) 1.50 1.82 0.16; N(s) 0.48 -0.24 0.03"}}, "notes": ["HF* has no energy, as it relaxed to F* + H*."], "doubts": ["Some of these results are doubtful; see the notes after them."], "notes_on_the_results": {"doubts": ["No minimum was found for HF on this face, so the barrier leaves out the products. With HF as a gas they lie 3.50 eV above the reactants in rev-vdW-DF2, and 0.44 eV above this top, so freeing it takes at least that much more."]}, "run_times": ["a search for a fragment's poses with the learned potential PET-MAD (86 atoms): 404 s on 16 vCPUs (AMD EPYC).", "a search for a step's saddles with the learned potential PET-MAD (87 atoms): 2,087 s on 16 vCPUs (Intel Xeon).", "rev-vdW-DF2 search for a saddle and its ends in our DFT code, with the learned potential PET-MAD choosing the steps, 2 runs (87 atoms): 749 to 2,460 s each on 16 vCPUs (AMD EPYC).", "rev-vdW-DF2 relaxation of a slab in our DFT code (80 atoms): 41 s on 16 vCPUs (AMD EPYC).", "rev-vdW-DF2 single point on a slab in our DFT code, with a search for lower electronic states, 3 runs (80 to 87 atoms): 50 to 1,332 s each on 16 vCPUs (AMD EPYC, Intel Xeon).", "r²SCAN+rVV10 single point on a slab in our DFT code, with a search for lower electronic states, 2 runs (80 to 87 atoms): 185 to 310 s each on 16 vCPUs (AMD EPYC).", "optB88-vdW single point on a slab in our DFT code, with a search for lower electronic states, 2 runs (80 to 87 atoms): 68 to 252 s each on 16 vCPUs (AMD EPYC, Intel Xeon).", "RPBE single point on a slab in our DFT code, with a search for lower electronic states, 2 runs (80 to 87 atoms): 60 to 263 s each on 16 vCPUs (AMD EPYC, Intel Xeon).", "searches for saddles and their ends with a learned potential, and not DFT (87 atoms): 33 s on one shared H100.", "rev-vdW-DF2 force constants of an adsorbate by finite differences in our DFT code, 2 runs (87 atoms): 374 to 485 s each on 16 vCPUs (AMD EPYC)."]}